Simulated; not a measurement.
{"formula": "Y3Zr3NiTe2", "space_group": "P-62m", "property": "electric field gradients and quadrupole couplings", "method": {"name": "r²SCAN", "program": "our DFT code", "known_error": "In our tests on 74 crystals, 83 quadrupole couplings of various elements lay typically 10% from the measured ones, and within 25% four times in five, though small ones can be far off."}, "notes": ["The gradients are for atoms at rest. Vzz is the tensor's principal value of largest size. A coupling is the size of eQVzz/h, for the isotope's tabulated quadrupole moment Q (Stone, IAEA, INDC(NDS)-0833, 2021).", "Spin–orbit coupling is left out, which can move the gradients at and beside Te. In our tests it moved some heavy elements' by next to nothing, and Bi's in Bi₂Se₃ by over half.", "The gradient at Ni is less sure than the known error says. In our repeats of gradients over 0.3 × 10²¹ V/m² that passed our other checks, our DFT code's and VASP's sizes differed by over a quarter at 17 of 48 sites of Ni and 12 of 44 of Ir, against 4% of all others."], "caution": "Some of these results are doubtful; see the notes after them.", "structure": {"cell": {"a": 7.983, "c": 3.94}, "sites": [["Y", "3f", 0.3978, 0, 0], ["Zr", "3g", 0.7755, 0, 0.5], ["Ni", "1a", 0, 0, 0], ["Te", "2d", "1/3", "2/3", 0.5]], "relaxed_in": "r²SCAN", "starting_structure": "a calculated one from the Open Quantum Materials Database"}, "values": {"sites": {"Y": {"Vzz_1e21_V_per_m2": -6.88, "asymmetry": 0.7}, "Zr": {"Vzz_1e21_V_per_m2": -5.73, "asymmetry": 0.42, "isotope": "91Zr", "quadrupole_coupling_size_MHz": 24.4, "highest_NQR_line_MHz": 7.08}, "Ni": {"Vzz_1e21_V_per_m2": 2.45, "asymmetry": 0.0, "Vzz_axis": "along c", "isotope": "61Ni", "quadrupole_coupling_size_MHz": 9.61, "highest_NQR_line_MHz": 4.8}, "Te": {"Vzz_1e21_V_per_m2": -11.7, "asymmetry": 0.0}}}, "ground_state": {"method": "r²SCAN", "program": "our DFT code", "energy_above_hull_meV_per_atom": 57, "magnetic_order": "none"}, "notes_on_the_results": {"notes": ["By Löwdin's projections, Ni's d orbitals hold 8.71 electrons, and dxy + dx²−y² − (dxz + dyz)/2 − dz² is +0.19, with z along the axis of Vzz. These counts move charge from anions to cations, so they compare only between sites with like neighbours, and to about 0.03 electron. A positive imbalance makes Vzz more positive, but uneven p orbitals, which aren't counted, often outweigh it.", "At Y, Zr and Te, a coarser mesh of k-points may change the gradient by up to a quarter, or by 0.04 × 10²¹ V/m² where it is small."]}, "run_times": {"this_property": ["Our DFT code, r²SCAN single point with electric field gradients (9 atoms, 2,541 k-points): 30 s on 16 vCPUs (AMD EPYC).", "Our DFT code, r²SCAN single point with electric field gradients (9 atoms, 1,024 k-points): 41 s on 4 vCPUs (AMD EPYC).", "Our DFT code, r²SCAN single point (9 atoms, 637 k-points): 40 s on 4 vCPUs (AMD EPYC).", "Together these used 13 vCPU-minutes."]}}